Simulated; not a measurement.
{"formula": "HfPt", "space_group": "Pnma", "property": "optical response and colour of a metal", "method": {"name": "r²SCAN", "program": "dft", "known_error": "In our tests on 21 metals, its reflectance near 633 nm missed the measured one by 4 percentage points in the median, but by 19 to 28 in copper, TiN and AuAl₂, and in an earlier test by 38 in VN."}, "notes": ["The spectrum is that of independent particles, without local fields or spin–orbit coupling. The free electrons' damping isn't calculated, but taken as 0.1 eV. The transitions between bands are smeared by 0.1 eV, and their lifetimes, which would smooth peaks and dips, are left out.", "A reflectance is a flat surface's at normal incidence, and the colour is that of its mirror reflection in daylight. They and ε are means over polarisations. The film is free-standing and has that mean ε, and the sunlight is AM1.5G. The sphere is far smaller than the wavelength, and a value for a range is a mean over photon energy.", "The lowest plasmon is taken as the first energy at which ε₁ rises through zero with an ε₂ under 2, or under 5 if that zero is sharp. The strongest peak of energy loss can lie far higher. Over 8 eV ε₁ often grazes zero, so the plasmon can be many eV wide, and another zero could have counted. Its energy hasn't been tested against measurement."], "structure": {"cell": {"a": 6.302, "b": 4.362, "c": 5.424}, "sites": [["Hf", "4c", 0.1764, 0.25, 0.1441], ["Pt", "4c", 0.045, 0.25, 0.6631]], "relaxed_in": "r²SCAN", "starting_structure": "a calculated one from the Alexandria database"}, "values": {"unscreened_plasma_energy_of_free_electrons_eV": 3.36, "least_unscreened_plasma_energy_over_polarisations_eV": 3.13, "polarisation_of_plasmon_and_onset": "along a", "lowest_plasmon_eV": 13.87, "interband_onset_eV": null, "reflectance_percent": {"450 nm": 45, "550 nm": 51, "633 nm": 47, "650 nm": 47}, "permittivity_at_633_nm": {"ε1": 6.9, "ε2": 17}, "interband_ε2": {"0.5 eV": 51, "0.75 eV": 36, "1 eV": 23, "1.25 eV": 19, "1.5 eV": 18, "2 eV": 17, "3 eV": 12, "5 eV": 12}, "colour_CIELAB": {"L*": 75, "a*": -3, "b*": 4, "C*": 5}, "sunlight_absorbed_by_an_opaque_piece_percent": 48, "daylight_through_a_10_nm_film_percent": 25, "width_of_hyperbolic_range_eV": 0.0, "absorption_of_a_small_sphere_in_water_um2_per_um3": {"400 to 700 nm": 14, "700 to 1350 nm": 5.9}, "mean_interband_ε2_from_800_to_2500_nm": 28}, "ground_state": {"method": "r²SCAN", "program": "dft", "energy_above_hull_meV_per_atom": 20, "magnetic_order": "none"}, "notes_on_the_results": {"notes": ["The free electrons' plasma energy is 3.36 eV (3.7 along a, 3.3 along b and 3.1 along c). The plasmon is given for light polarised along a, where the crystal conducts best. That polarisation's ε₁ first rises through zero at 1.48 eV, but with an ε₂ of 18 that is too damped to count as a plasmon. The lowest zero that is sharp, or has little loss, is the plasmon at 13.87 eV.", "Up to 8 eV, the mean ε₂ of the transitions between bands has a local peak of 13 at 4.7 eV. For light polarised along a, the ε₂ of the transitions between bands is already over 1 at 0.3 eV, the lowest energy that is looked at, so no onset is given. A clear window, in which it stays under 1 just above the plasmon, is looked for only where the plasmon lies under 5 eV.", "At 633 nm, depending on the polarisation, it reflects 49% along a, 44% along b and 48% along c, a contrast of 6 points by the unrounded values.", "The absorption of a small sphere of it in water has no strong, clear peak between 0.5 and 5 eV, but rises to 38 μm² per μm³ by 5 eV. The sphere's plasmon needs ε₁ near −3.5 and a small ε₂.", "From 4.89 eV to 6.05 eV, ε₁ is negative for one polarisation and positive for another, and that is the widest of several such stretches. But to count as hyperbolic it has to be larger in size than ε₂ in both, and no such range is 0.05 eV wide. Within that stretch it comes nearest at 5.60 eV, where ε is −0.55 + 11i along a, −1.7 + 10i along b and 2.3 + 11i along c.", "The remaining notes are on the crystal's structure and ground state.", "The crystal lies 20 meV per atom above another structure of this formula, one from the Materials Project in space group Cmcm."]}, "run_times": {"this_property": ["r²SCAN single point with independent-particle optics (8 atoms, 420 k-points, 210-point k-mesh for the optics, 174 bands, k·p interpolation between the k-points): 2.7 min on 4 vCPUs (Intel Xeon)."]}}